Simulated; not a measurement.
{"formula": "Zr4Al2CN", "space_group": "P-3m1", "property": "relaxed structure and formation energy", "method": {"name": "r²SCAN", "program": "dft", "known_error": "On alloys and other crystals with few anions or none in our tests, it missed measured formation enthalpies by 0.05 eV per atom and volumes by 1.5% on average. Its competing phases and elements may have used any of our builds. Put on one zero, their energies agreed within 0.13 meV per atom in nine of ten, but about one magnetic run in fifty ended in another state."}, "notes": ["A learned potential took the relaxation's first steps, and DFT finished it. No distortion of lower symmetry was looked for, except any that an order of spins or orbitals brings, so the crystal may be unstable against one.", "The hull is built from a list of measured and predicted phases of these elements, in the same method. Most of those were relaxed by a learned potential and then loosely by DFT, which in a few left the potential's cell as it was.", "In our tests the cohesive energies of 22 transition metals missed by 0.4 eV per atom on average, and a compound carries its elements' errors in proportion.", "The states at the Fermi level are averaged over about 0.1 eV.", "A label such as Zr1 counts that element's sites, in the structure's order.", "The formation energy is relative to ω-Zr (lower in r²SCAN than its usual form), fcc Al, graphite and N₂ molecules.", "Our list of phases has no other structure of this formula, so none was compared."], "structure": {"cell": {"a": 3.287, "c": 14.435}, "sites": [["Zr", "2d", "1/3", "2/3", 0.0885], ["Zr", "2d", "1/3", "2/3", 0.4131], ["Al", "2d", "1/3", "2/3", 0.7477], ["C", "1a", 0, 0, 0], ["N", "1b", 0, 0, 0.5]], "relaxed_in": "r²SCAN", "before_relaxation": {"source": "a calculated one, made by putting other elements into a structure from the Materials Project or the Crystallography Open Database and relaxing it with the learned potential PET-OMat", "space_group": "P-3m1", "cell": {"a": 3.289, "c": 14.498}, "sites": [["Zr", "2d", "1/3", "2/3", 0.088], ["Zr", "2d", "1/3", "2/3", 0.4133], ["Al", "2d", "1/3", "2/3", 0.748], ["C", "1a", 0, 0, 0], ["N", "1b", 0, 0, 0.5]]}}, "values": {"formation_energy_eV_per_atom": -0.97, "energy_above_hull_meV_per_atom": 77, "cohesive_energy_eV_per_atom": 6.26, "band_gap_eV": 0.0, "states_at_fermi_level_per_eV_per_atom": 0.43, "unenhanced_sommerfeld_coefficient_mJ_per_K2_per_mol_of_atoms": 1.01, "density_g_per_cm3": 5.47, "volume_Å3_per_atom": 16.88, "magnetic_order": "none", "dimensions_of_bonding": 3, "is_polar": false, "nearest_neighbours_Å": {"Zr–N": 2.27, "Zr–C": 2.29, "Zr–Al": 3.0}, "neighbours": {"Zr1": "3 C at 2.29 Å, 3 Al at 3.03 Å and 9 Zr (3 at 3.18 and 6 at 3.29 Å)", "Zr2": "3 N at 2.27 Å, 3 Al at 3.00 Å and 9 Zr (3 at 3.15 and 6 at 3.29 Å)", "Al": "6 Zr (3 at 3.00 and 3 at 3.03 Å) and 6 Al at 3.29 Å [anticuboctahedron]", "C": "6 Zr at 2.29 Å [CZr₆ octahedron]", "N": "6 Zr at 2.27 Å [NZr₆ octahedron]"}, "lowest_mixture_of_other_formulas": [{"formula": "Zr6C3N2", "space_group": "C2/m", "share_of_atoms": 0.458, "formation_energy_eV_per_atom": -1.358, "structure_is_by_analogy": true}, {"formula": "ZrAl2", "space_group": "P6_3/mmc", "share_of_atoms": 0.225, "formation_energy_eV_per_atom": -0.607, "structure_is_from": "the Materials Project"}, {"formula": "Zr3AlN", "space_group": "Cmcm", "share_of_atoms": 0.208, "formation_energy_eV_per_atom": -1.095, "structure_is_from": "the Materials Project"}, {"formula": "Zr6Al7", "space_group": "R-3m", "share_of_atoms": 0.108, "formation_energy_eV_per_atom": -0.558, "structure_is_by_analogy": true}], "energy_above_that_mixture_meV_per_atom": 77}, "notes_on_the_results": {"notes": ["Through its 3 C, Zr1 shares edges with 3 Zr, and corners with 9 Zr (Zr–C–Zr 92 to 180°). Through its 3 N, Zr2 shares edges with 3 Zr, and corners with 9 Zr (Zr–N–Zr 93 to 180°). That count leaves out Al.", "No lower state came from starting with parallel spins."]}, "run_times": {"relaxation_and_ground_state": ["The learned potential PET-MAD, first guess at the structure, which DFT may not use (8 atoms): 13 s on 4 vCPUs (AMD EPYC).", "r²SCAN single point, 5 runs (8 atoms): from 7 s (324 k-points, light settings) to 20 s (900 k-points) on 4 vCPUs, summing to 57 s.", "r²SCAN relaxation (8 atoms, 288 k-points, 5 steps): 13 s on 4 vCPUs (AMD EPYC).", "r²SCAN single point with band energies (8 atoms, 432 k-points, bands at 221 k-points): 10 s on 4 vCPUs (Intel Xeon 6975P-C).", "Together these used 6.2 vCPU-minutes."]}}